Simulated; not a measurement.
{"formula": "LiTl2CeBr6", "space_group": "P2_1/c", "property": "electric field gradients and quadrupole couplings", "method": {"name": "r²SCAN+U (U = 1 eV on Ce)", "program": "dft", "known_error": "In our tests on 74 crystals, none a known magnet or with a U, 83 quadrupole couplings lay typically 10% from the measured ones, but small ones can be far off, and in four salts with nearly degenerate d orbitals Fe's Mössbauer splittings were mostly 1.6 to 3 times too large."}, "notes": ["The gradients are for atoms at rest. Vzz is the tensor's principal value of largest size. A coupling is the size of eQVzz/h, for the isotope's tabulated quadrupole moment Q (Stone, IAEA, INDC(NDS)-0833, 2021). A site's number counts its element's sites in the structure's order.", "Spin–orbit coupling is left out, which can move the gradients at and beside Tl and Ce. In our tests it moved some heavy elements' by next to nothing, and Bi's in Bi₂Se₃ by over half.", "We haven't compared a gradient at Tl with measurement, so the known error doesn't cover it.", "The gradients are those of the magnetic state, whose order, uneven filling of the orbitals or slight distortion can give a site a gradient or an asymmetry that the structure's symmetry forbids. Where it makes a site's atoms differ, the largest is given. An NQR line leaves out the hyperfine field of that order, which would split it.", "The remaining notes are on the crystal's structure and ground state.", "In our tests on UO₂, CeO₂ and CeF₃, the gap in r²SCAN+U was about 1 to 3 eV too narrow (against the measured gaps in Chen and Kaltsoyannis, J. Phys. Chem. C 126, 11426, 2022; Lukens et al., Chemical Science, 2023; and Itoh et al., Journal of Luminescence, 2009).", "r²SCAN+U can choose the wrong magnetic order, or give one to a crystal that really has none."], "caution": "Some of these results are doubtful; see the notes after them.", "values": {"sites": {"Li": {"Vzz_1e21_V_per_m2": -0.015, "asymmetry": 0.84, "isotope": "7Li", "quadrupole_coupling_size_MHz": 0.015, "highest_NQR_line_MHz": 0.008}, "Tl": {"Vzz_1e21_V_per_m2": -3.96, "asymmetry": 0.27}, "Ce": {"Vzz_1e21_V_per_m2": null}, "Br1": {"Vzz_1e21_V_per_m2": 5.25, "asymmetry": 0.22, "Vzz_axis": "at 15° to its shortest bond (to Li)", "isotope": "79Br", "quadrupole_coupling_size_MHz": 39.2, "highest_NQR_line_MHz": 19.8}, "Br2": {"Vzz_1e21_V_per_m2": 6.34, "asymmetry": 0.31, "Vzz_axis": "towards a neighbouring Ce", "isotope": "79Br", "quadrupole_coupling_size_MHz": 47.3, "highest_NQR_line_MHz": 24.0}, "Br3": {"Vzz_1e21_V_per_m2": -5.69, "asymmetry": 0.88, "Vzz_axis": "at 79° to its shortest bond (to Li)", "isotope": "79Br", "quadrupole_coupling_size_MHz": 42.4, "highest_NQR_line_MHz": 23.8}}}, "structure": {"cell": {"a": 7.558, "b": 7.98, "c": 13.2, "beta": 124.34}, "sites": [["Li", "2a", 0, 0, 0], ["Tl", "4e", 0.2219, 0.0775, 0.7467], ["Ce", "2d", 0.5, 0, 0.5], ["Br", "4e", 0.1389, 0.2015, 0.4527], ["Br", "4e", 0.2551, 0.6931, 0.4531], ["Br", "4e", 0.3379, 0.018, 0.2412]], "relaxed_in": "r²SCAN+U (U = 1 eV on Ce)", "starting_structure": "a calculated one from the Alexandria database"}, "ground_state": {"method": "r²SCAN+U", "program": "dft", "energy_above_hull_meV_per_atom": 32, "magnetic_order": "ferromagnetic", "kind_of_order_is_decided_in_this_method": false}, "notes_on_the_results": {"notes": ["In 10²¹ V/m², Vzz comes out as +0.73 (asymmetry 0.42) at Ce. That isn't given as a value, since the f shell may be partly filled, and this calculation can't be relied on for which of its orbitals are filled.", "By Löwdin's projections, Br1's p orbital along the axis of Vzz holds 1.79 electrons, and the two across it 1.83 each on average; Br2's p orbital along the axis of Vzz holds 1.78 electrons, and the two across it 1.84 each on average; Br3's p orbital along the axis of Vzz holds 1.85 electrons, and the two across it 1.80 each on average. These counts move charge from anions to cations, so they compare only between sites with like neighbours, and to about 0.03 electron. In our tests an imbalance of under 0.2 electron followed the gradient poorly.", "Where the asymmetry is near 1, Vzz's sign and axis say little.", "The remaining notes are on the crystal's structure and ground state.", "The magnetic order is undecided, since the lowest states are too close to rank with confidence. The spins lie 7.6 Å or more apart and hardly couple, so they would be paramagnetic at all but the lowest temperatures.", "The electrons with a U may settle in several states, and this is the lowest that a search found in this cell."]}, "run_times": {"this_property": ["r²SCAN+U single point with electric field gradients (20 atoms, 75 k-points, spin-polarised): 64 s on 16 vCPUs (Intel Xeon).", "r²SCAN+U single point (20 atoms, 75 k-points, spin-polarised): 72 s on 16 vCPUs (Intel Xeon).", "Together these used 36 vCPU-minutes."]}}